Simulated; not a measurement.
{"formula": "MgMoN2", "space_group": "P6_3/mmc", "property": "Seebeck coefficient against doping and temperature", "of": {"carriers": "holes"}, "method": {"name": "Boltzmann equation at a constant relaxation time, on HSE06's bands with spin–orbit coupling, as our own script fitted them to its levels and r²SCAN's", "program": "The DFT code and BoltzTraP2 26.3.1", "known_error": "In our tests on 16 doped crystals with gaps under 1 eV in r²SCAN, it missed 66 measured coefficients by 20 μV/K in the median, and nine in ten by under 70. Our checks add no k-points between the lines that a note describes, so a value can occasionally be off by several times what they show, above all where many bands cross near an edge, as in a supercell."}, "notes": ["Each mass is that of one parabolic band with as many holes and the same conductivity or Seebeck coefficient.", "The values without an axis are for grains of all orientations side by side.", "While one sign of carrier conducts, the coefficient depends on how the relaxation time changes with energy, and not on its length. The second set of values has scattering in proportion to the density of states, which in doped crystals missed measurements by more, nearly always falling short, and sometimes had the wrong sign.", "The highest power factor is sought among the dopings of 10¹⁷ to 10²¹ per cm³ that give the coefficient the carriers' own sign, and leave the Fermi level within 0.5 eV of the gap.", "Doping only moves the Fermi level in the static crystal's bands, which is crude at 10²¹ per cm³. Phonon drag and polarons are left out, and whether the crystal can be so doped or so heated isn't calculated."], "caution": "Some of these results are doubtful; see the notes after them.", "structure": {"cell": {"a": 2.909, "c": 10.527}, "sites": [["Mg", "2a", 0, 0, 0], ["Mo", "2c", "1/3", "2/3", 0.25], ["N", "4f", "1/3", "2/3", 0.6275]], "relaxed_in": "r²SCAN", "starting_structure": "a measured one from the Crystallography Open Database"}, "values": {"net_doping_per_cm3": [1e+18, 1e+19, 1e+20, 1e+21], "seebeck_coefficient_microvolt_per_K": {"300 K": [396, 206, 66, null], "600 K": [487, 292, 121, null], "900 K": [539, 345, 163, null]}, "seebeck_coefficient_with_scattering_by_density_of_states_microvolt_per_K": {"300 K": [350, 164, 41, null], "600 K": [438, 244, 84, null], "900 K": [490, 295, 119, null]}, "seebeck_coefficient_by_axis_microvolt_per_K": {"a": {"300 K": [396, 205, 65, null], "600 K": [486, 291, 120, null], "900 K": [537, 344, 162, null]}, "c": {"300 K": [399, 209, 69, null], "600 K": [494, 298, 128, null], "900 K": [549, 352, 168, null]}}, "conductivity_over_relaxation_time_1e18_per_ohm_m_s": {"300 K": [0.066, 0.65, 6.1, null], "600 K": [0.063, 0.62, 6.0, null], "900 K": [0.061, 0.6, 5.8, null]}, "conductivity_over_relaxation_time_by_axis_1e18_per_ohm_m_s": {"a": {"300 K": [0.084, 0.84, 7.7, null], "600 K": [0.08, 0.8, 7.6, null], "900 K": [0.077, 0.77, 7.4, null]}, "c": {"300 K": [0.028, 0.28, 2.7, null], "600 K": [0.028, 0.28, 2.8, null], "900 K": [0.028, 0.27, 2.7, null]}}, "undoped_seebeck_coefficient_microvolt_per_K": {"600 K": 66, "900 K": 41}, "undoped_seebeck_coefficient_with_scattering_by_density_of_states_microvolt_per_K": {"600 K": 891, "900 K": 590}, "undoped_seebeck_coefficient_by_axis_microvolt_per_K": {"a": {"600 K": -31, "900 K": -29}, "c": {"600 K": 1138, "900 K": 776}}, "undoped_conductivity_over_relaxation_time_1e18_per_ohm_m_s": {"600 K": 5.9e-05, "900 K": 0.0053}, "undoped_conductivity_over_relaxation_time_by_axis_1e18_per_ohm_m_s": {"a": {"600 K": 8.1e-05, "900 K": 0.0072}, "c": {"600 K": 1.5e-05, "900 K": 0.0014}}, "undoped_carriers_of_each_sign_per_cm3": {"600 K": 530000000000000.0, "900 K": 4.9e+16}, "fermi_level_below_the_valence_band_top_eV": {"300 K": [-0.05, 0.02, 0.16, null], "600 K": [-0.16, -0.04, 0.14, null], "900 K": [-0.29, -0.11, 0.12, null]}, "conductivity_mass_in_electron_masses": {"300 K": [0.43, 0.43, 0.47, null], "600 K": [0.45, 0.45, 0.47, null], "900 K": [0.47, 0.47, 0.48, null]}, "seebeck_mass_in_electron_masses": {"300 K": [0.47, 0.47, 0.48, null], "600 K": [0.48, 0.48, 0.49, null], "900 K": [0.49, 0.49, 0.5, null]}, "highest_power_factor_over_relaxation_time_1e10_W_per_m_K2_s": {"300 K": 3.1, "600 K": 8.8, "900 K": 16}, "doping_at_that_power_factor_per_cm3": {"300 K": 3e+19, "600 K": 9e+19, "900 K": 2e+20}, "seebeck_coefficient_at_that_power_factor_microvolt_per_K": {"300 K": 137, "600 K": 131, "900 K": 134}, "gap_of_these_bands_eV": 1.24}, "ground_state": {"method": "r²SCAN", "program": "dft", "energy_above_hull_meV_per_atom": 0, "magnetic_order": "none"}, "notes_on_the_results": {"notes": ["The bands are r²SCAN's, corrected by a fit to HSE06's own levels at 50 k-points. Near the edges the fit misses a point that is left out of it by about 3 meV, on average.", "The bands have a gap of 1.24 eV, against a gap of 0.85 eV in r²SCAN with spin–orbit coupling.", "Within 0.3 eV of their top, the valence bands have maxima at Γ (one valley).", "The sums count the calculated bands' states within 1.2 eV of the band edges, with BoltzTraP2's limit on the Fermi function's argument (fd._FD_XMAX) set to 60. For the second set, our script finds the mean squared velocity at each energy in bins of 0.005 meV, on up to eight randomly shifted k-meshes.", "BoltzTraP2 interpolated the bands from 252 k-points that symmetry leaves distinct, and misses further points near the edges by about 1 meV. The crystal's lattice planes lie up to 10.5 Å apart, so each k-point near a band edge was put on a line of 16 across the zone, at right angles to those planes. As a check, the sums were repeated with lines of half as many, and with a Fourier series that is smoother from one line to the next, each time with other random shifts. That changes the given tables of Seebeck coefficients and conductivities by 5% or less, with a coefficient's size taken as at least 86 μV/K and at most 500.", "The undoped values hang on the gap, and the coefficient above all on the assumption that electrons and holes have the same relaxation time. At 600 and 900 K they hold only for a perfect crystal, since a real one's defects can outnumber so few carriers. At 300 K so few carriers cross the gap that they aren't given.", "A null Seebeck coefficient at one doping is where the Fermi level would lie over 0.5 eV beyond the gap, which wasn't calculated.", "The remaining notes are on the crystal's structure and ground state.", "At its size, the gap in r²SCAN is typically 20 to 40% too narrow, by our tests, and can be under half the real one."]}, "run_times": {"this_property": ["r²SCAN+SOC single point with band energies, 4 runs (8 atoms, 300 k-points): from 11 s (bands at 40 k-points) to 35 s (bands at 112 k-points) on 16 vCPUs, summing to 82 s.", "r²SCAN+SOC single point with band energies (8 atoms, 300 k-points, bands at 16 k-points): 16 s on 4 vCPUs (AMD EPYC).", "Gaussian-process model of a hybrid's correction to the bands, 3 runs: 1 to 2 s each on 4 vCPUs (Intel Xeon), summing to 4 s.", "HSE06+SOC single point with band energies, 2 runs (8 atoms, 98 k-points, light settings): 3.6 min (bands at 15 k-points) and 4.8 min (bands at 19 k-points) on 16 vCPUs.", "BoltzTraP2, band interpolation and Boltzmann transport, 3 runs (8 atoms, 6 bands): from 12 s (176 irreducible k-points) to 14 s (252 irreducible k-points) on 4 vCPUs (Intel Xeon), summing to 39 s.", "BoltzTraP2, band interpolation and search for valleys (8 atoms, 6 bands, 146 irreducible k-points): 3 s on 4 vCPUs (Intel Xeon).", "Together these used 2.7 vCPU-hours."]}}